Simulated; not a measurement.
{"formula": "LuMnO3", "space_group": "P6_3cm", "property": "relaxed structure and ground state", "method": {"name": "r²SCAN+U (U = 1.7 eV on Mn)", "program": "dft", "in_general": "The crystal is relaxed with density functional theory in a plane-wave PAW code, using r²SCAN+U, with spin. That is r²SCAN, a meta-GGA functional, with Dudarev's U of 1.4 eV on Ti, 1 eV on V, 1 eV on Cr, 1.7 eV on Mn, 2.5 eV on Fe, 2.3 eV on Co, 2.4 eV on Ni, 2.7 eV on Mo and 3 eV on W. DFT starts from a learned potential's guess (PET-MAD or PET-OMat) where that lies near the starting structure, and from the starting structure too where the guess goes far. A few collinear magnetic orders are tried wherever a moment survives, and the relaxation keeps the starting symmetry unless such an order, or an order of the orbitals, lowers it. All this is at 0 K, for perfectly ordered crystals, without zero-point energy, spin–orbit coupling or long-range dispersion forces. Each U acts on the metal's d orbitals, made orthogonal to its neighbours' orbitals. Shinagawa et al. fitted the values to oxides' enthalpies and cathodes' voltages (2026, arXiv:2611.35542), and we refitted V's and Fe's to measured enthalpies, since theirs act on other orbitals and are too strong on these. With a U the d electrons can settle in several states. So where a magnetic ion's electrons have a choice of orbitals, or a magnet has little or no gap, the DFT code searches for the lowest state within the cell. Where its orbitals have less symmetry than the crystal, the atoms are free to follow. Bonding puts some charge into orbitals that are formally empty, most often under 0.4 of an electron for each orbital and spin, but up to about 0.75 in those that point at the anions around trivalent or tetravalent Mn or Ni. So a d shell's printed occupations add up to more than its ion's count, by about 0.3 for a divalent ion in an oxide, 1 for a trivalent one, 2 for a tetravalent one, and 2 to 4.5 where it is formally empty.", "caveats": ["The reference energies of O₂, F₂, Cl₂ and each metal with a U, and most values of U, were fitted to measured formation enthalpies, which may have included this crystal's."]}, "caution": "Some of these results are doubtful; see the notes after them.", "structure": {"cell": {"a": 6.03, "c": 11.391}, "sites": [["Lu", "2a", 0, 0, 0], ["Lu", "4b", "1/3", "2/3", 0.0462], ["Mn", "6c", 0.3335, 0, 0.2762], ["O", "2a", 0, 0, 0.3022], ["O", "4b", "1/3", "2/3", 0.2541], ["O", "6c", 0.304, 0, 0.1117], ["O", "6c", 0.3624, 0, 0.4403]], "relaxed_in": "r²SCAN+U (U = 1.7 eV on Mn)", "starting_structure": "a measured one from the Crystallography Open Database", "before_relaxation": {"space_group": "P6_3cm", "cell": {"a": 6.038, "c": 11.361}, "sites": [["Lu", "2a", 0, 0, 0], ["Lu", "4b", "1/3", "2/3", 0.0436], ["Mn", "6c", 0.3355, 0, 0.2747], ["O", "2a", 0, 0, 0.3024], ["O", "4b", "1/3", "2/3", 0.2549], ["O", "6c", 0.307, 0, 0.1097], ["O", "6c", 0.3614, 0, 0.4377]]}}, "values": {"volume_Å3_per_atom": 11.96, "density_g_per_cm3": 7.72, "formation_energy_eV_per_atom": -3.038, "band_gap_eV": 1.31, "least_direct_gap_eV": 1.31, "magnetic_order": "ferrimagnetic", "net_spin_moment_μB_per_formula_unit": 1.33, "largest_atomic_spin_moment_μB": 3.27}, "measured": ["Measured at 293 K: a = 6.038 Å and c = 11.361 Å (Acta Crystallographica E, 2001; COD 2200582). The relaxed volume is the same. In the measured cell, the relaxed fractional coordinates put every atom within 0.03 Å of its measured place."], "notes_on_the_results": {"notes": ["Relaxed LuMnO₃: space group P6_3cm, 30 atoms in the primitive cell, 11.96 Å³ per atom, 7.72 g/cm³", "Neighbours: Lu1 and Lu2 have 7 O at 2.23 to 2.37 Å. Mn has 5 O (2 at 1.88 and 3 at 2.03 Å) [MnO₅ trigonal bipyramid]. O1 and O2 have 3 Mn at 2.03 Å and 1 Lu at 2.25 to 2.37 Å. O3 and O4 have 1 Mn at 1.88 Å and 3 Lu at 2.23 to 2.29 Å. The shortest Lu–Mn distance is 3.25 Å, Mn–Mn 3.48 Å and Lu–Lu 3.48 Å.", "Formation energy: −3.038 eV per atom, from hcp Lu (space group P6_3/mmc, ferromagnetic in r²SCAN, unlike the real metal; the moments lower it by about 25 meV per atom), Mn's fitted energy and O₂'s fitted energy.", "Magnetism: undecided, since the lowest states are too close to rank with confidence. One has opposed spins and no net moment, and the results here are for another, which is ferrimagnetic, with a net moment of 1.33 μB per formula unit (μ₀M = 0.260 T). Spins are opposed in 2/3 of the Mn–Mn pairs at 3.48 Å. The moments within atomic spheres, whose radii are about 0.4 of each atom's shortest bond and so grow with it, are Mn 3.27 and −3.21 μB.", "This is the lowest state found from 13 collinear starts. On the structure relaxed from parallel spins, rougher runs with fewer k-points give the states these energies in meV per Mn, by the share of Mn–Mn pairs that are opposed: this order (2/3 at 3.49 Å and 2/9 at 6.04 Å), −28; 2/3 at 3.49 Å and 28% at 6.04 Å, −28; 2/3 at 3.49 Å and 2/3 at 6.04 Å, −27; 4/9 at 3.49 Å and 4/9 at 6.04 Å, −16.1; parallel, 0. With each relaxed and with the full k-points, this state lies 29 meV per Mn below parallel spins. The gap depends on the order: in r²SCAN+U and on the same k-points, the other state, with opposed spins and no net moment, has a gap that is 0.07 eV wider. The list leaves out further states, from −15.6 up. In the list, the state at 0 is a metal.", "Occupations of the d shells' natural orbitals, out of 1 for each spin, with U = 1.7 eV on Mn: Mn, majority 1.00 × 2, 0.99 × 2, 0.46 and minority 0.26, 0.11, 0.10, 0.09, 0.08.", "These electrons may settle in several states, and this is the lowest that a search found in this cell.", "Band gap (r²SCAN+U): 1.31 eV, direct, at Γ. Both edges belong to the majority spin."], "on_the_method": {"caveats": ["Its ground state is ferrimagnetic by opposed spins, unequal in size or number, on sites that are all alike in the starting structure."]}}, "run_times": {"this_calculation": ["r²SCAN+U single point, 4 runs (30 atoms, spin-polarised): from 30 s to 35 s (both of those: 32 k-points) on 4 vCPUs (AMD EPYC), summing to 2.1 min.", "r²SCAN+U single point, 20 runs (spin-polarised): from 18 s (30 atoms, 100 k-points, light settings) to 2.5 min (30 atoms, 144 k-points) on 16 vCPUs, summing to 21 min.", "r²SCAN+U search for the lowest filling of the orbitals, 2 runs (30 atoms, spin-polarised, light settings): 47 s (12 k-points) and 1.7 min (18 k-points) on 4 vCPUs (AMD EPYC).", "r²SCAN+U relaxation, 4 runs (spin-polarised): from 58 s (30 atoms, 32 k-points, 5 steps) to 70 s (30 atoms, 144 k-points, 6 steps) on 16 vCPUs, summing to 4.1 min.", "r²SCAN+U single point with band energies, 2 runs (30 atoms, 144 k-points, spin-polarised): 1.9 min (bands at 5 k-points) and 2.0 min (bands at 51 k-points) on 16 vCPUs (Intel Xeon).", "Together these used 8.0 vCPU-hours."]}}